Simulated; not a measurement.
{"formula": "MgVRuIr", "space_group": "F-43m", "property": "plasma frequency and Fermi velocity", "method": {"name": "r²SCAN", "program": "The DFT code and BoltzTraP2 26.3.1", "known_error": "In our tests on 28 metals, its plasma frequencies missed the measured ones by 13% in the median and were mostly too high, most of all in the magnets Fe and FeSn, at 1.7 and 2.6 times the measured."}, "notes": ["BoltzTraP2 interpolated the bands from 2024 irreducible k-points. The sums over the Fermi surface are at 300 K, without spin–orbit coupling. The plasma frequency is Drude's, unscreened. All electrons are taken to have one mean free path λ, which isn't calculated. Correlations that make electrons heavier are left out."], "structure": {"cell": {"a": 6.048}, "sites": [["Mg", "4a", 0, 0, 0], ["V", "4b", 0.5, 0.5, 0.5], ["Ru", "4c", 0.25, 0.25, 0.25], ["Ir", "4d", 0.75, 0.75, 0.75]], "relaxed_in": "r²SCAN", "starting_structure": "a calculated one from the Open Quantum Materials Database"}, "values": {"plasma_frequency_eV": 1.67, "rms_fermi_velocity_1e5_m_per_s": 3.98, "resistivity_times_mean_free_path_1e-16_ohm_m2": 76.1}, "ground_state": {"method": "r²SCAN", "program": "dft", "energy_above_hull_meV_per_atom": 0, "magnetic_order": "none"}, "notes_on_the_results": {"notes": ["On their own k-mesh, these sums have 0.093 states per eV and atom at the Fermi level."]}, "run_times": {"this_property": ["r²SCAN single point with band energies, 8 runs (4 atoms, 9×9×9 k-mesh): from 7 s (bands at 56 k-points) to 15 s (bands at 320 k-points) on 4 vCPUs (AMD EPYC), summing to 94 s.", "r²SCAN single point with band energies (4 atoms, 9×9×9 k-mesh, bands at 2,024 k-points): 14 s on 16 vCPUs (AMD EPYC).", "BoltzTraP2, band interpolation and Boltzmann transport, 5 runs (4 atoms): from 6 s (4 bands, 56 irreducible k-points) to 75 s (5 bands, 2,024 irreducible k-points) on 4 vCPUs (AMD EPYC), summing to 1.8 min.", "Together these used 17 vCPU-minutes."]}}